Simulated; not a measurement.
{"formula": "RhPd2Sn4", "space_group": "R-3m", "property": "electric field gradients and quadrupole couplings", "method": {"name": "r²SCAN", "program": "our DFT code", "known_error": "In our tests on 74 crystals, 83 quadrupole couplings of various elements lay typically 10% from the measured ones, and within 25% four times in five, though small ones can be far off."}, "notes": ["The gradients are for atoms at rest. Vzz is the tensor's principal value of largest size. A coupling is the size of eQVzz/h, for the isotope's tabulated quadrupole moment Q (Stone, IAEA, INDC(NDS)-0833, 2021). A site's number counts its element's sites in the structure's order.", "Spin–orbit coupling is left out, which can move the gradients at and beside Sn. In our tests it moved some heavy elements' by next to nothing, and Bi's in Bi₂Se₃ by over half.", "The gradient at Pd is what is left of large parts that cancel. In our repeats of gradients over 0.3 × 10²¹ V/m² that passed our other checks, our DFT code's and VASP's sizes differed by over a quarter at 3 of 36 sites of Pd and 12 of 55 of Pt."], "caution": "Some of these results are doubtful; see the notes after them.", "values": {"sites": {"Rh": {"Vzz_1e21_V_per_m2": -8.07, "asymmetry": 0.0}, "Pd": {"Vzz_1e21_V_per_m2": -5.77, "asymmetry": 0.0, "Vzz_axis": "along c (along its bonds to Rh and Sn)", "isotope": "105Pd", "quadrupole_coupling_size_MHz": 92.0, "highest_NQR_line_MHz": 27.6}, "Sn1": {"Vzz_1e21_V_per_m2": 4.59, "asymmetry": 0.0}, "Sn2": {"Vzz_1e21_V_per_m2": 13.9, "asymmetry": 0.0}}}, "structure": {"cell": {"a": 4.205, "c": 28.601}, "sites": [["Rh", "3a", 0, 0, 0], ["Pd", "6c", 0, 0, 0.0965], ["Sn", "6c", 0, 0, 0.1988], ["Sn", "6c", 0, 0, 0.3764]], "relaxed_in": "r²SCAN", "starting_structure": "a calculated one from the Alexandria database"}, "ground_state": {"method": "r²SCAN", "program": "our DFT code", "energy_above_hull_meV_per_atom": 61, "magnetic_order": "none"}, "notes_on_the_results": {"notes": ["By Löwdin's projections, Pd's d orbitals hold 9.31 electrons, and dxy + dx²−y² − (dxz + dyz)/2 − dz² is +0.04, with z along the axis of Vzz. These counts move charge from anions to cations, so they compare only between sites with like neighbours, and to about 0.03 electron. A positive imbalance makes Vzz more positive, but uneven p orbitals, which aren't counted, often outweigh it.", "At Rh, Sn1 and Sn2, a coarser mesh of k-points may change the gradient by up to a quarter, or by 0.04 × 10²¹ V/m² where it is small."]}, "run_times": {"this_property": ["Our DFT code, r²SCAN single point with electric field gradients (7 atoms, 3,267 k-points): 12 s on 16 vCPUs (AMD EPYC).", "Our DFT code, r²SCAN single point with electric field gradients (7 atoms, 1,350 k-points): 23 s on 4 vCPUs (AMD EPYC).", "Our DFT code, r²SCAN single point (7 atoms, 722 k-points): 24 s on 4 vCPUs (AMD EPYC).", "Together these used 6.3 vCPU-minutes."]}}